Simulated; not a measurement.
{"formula": "K4Fe2O5", "space_group": "P2_1/c", "property": "orbital make-up of the electronic states", "method": {"name": "r²SCAN+U (U = 2.5 eV on Fe), with Löwdin's projections of the states", "program": "our DFT code", "known_error": "In our tests on eleven compounds of Cr to Ni, VASP's U, which acts on other orbitals than our DFT code's, gave the d states 1 to 9 points more of the valence edge, in one made the lowest empty state another band's, and moved the d states' centre up by up to 0.4 eV and the anion's p down by up to 0.6 in the five where those were compared, while another choice of orbitals often changes a share by 10 to 60% of itself."}, "notes": ["Our DFT code projects the states on free atoms' orbitals, made orthogonal by Löwdin's method, and our own script averages over energy, so counts and shares are approximate.", "A shell's centre is the mean energy of the middle 80% of its filled states, over all its element's atoms, and its marks are the means around their 10% and 90% points. Its count includes its share of the bonds, so a formally empty shell has one too.", "What a shell has below the lowest energy that is counted, as in the 2s bands of N, O and F, is left out, so its count can be short.", "Energies are from the valence-band top, and states are counted down to −12 eV, or −17 for K 3p. A shell may have gaps between its marks, so its centre is a mean and needn't be a level. Weight in a distant band can pull a mark far out, and the centre too.", "The U lowers the filled states of the shell that it acts on and raises the empty ones, so these figures depend on its size.", "The shares of the highest filled and the lowest empty state are means over any states that are degenerate with them. Those within 0.3 eV can differ, since a flatter band nearby can outweigh that state.", "The rest of the states lies in shells that aren't named, such as most elements' outer s, or in no orbital, as between the atoms. Most metals' empty p shells aren't projected on, so their neighbours' counts and shares take in part of that weight.", "The remaining notes are on the crystal's structure and ground state.", "In our tests on oxides, the gap in r²SCAN with a U missed measured ones by 0.5 eV on average, and was about as often too wide as too narrow.", "r²SCAN+U can choose the wrong magnetic order, or give one to a crystal that really has none."], "caution": "The crystal's structure or ground state is in some doubt; see the notes after the results.", "structure": {"cell": {"a": 6.401, "b": 5.923, "c": 9.972, "beta": 103.51}, "sites": [["K", "4e", 0.2332, 0.1213, 0.4836], ["K", "4e", 0.4043, 0.5913, 0.6629], ["Fe", "4e", 0.0932, 0.6135, 0.3449], ["O", "2a", 0, 0, 0], ["O", "4e", 0.0996, 0.1455, 0.7301], ["O", "4e", 0.3633, 0.7341, 0.403]], "relaxed_in": "r²SCAN+U (U = 2.5 eV on Fe)", "starting_structure": "a calculated one from the Materials Project"}, "values": {"filled_shells": {"K 3p": {"electrons_per_atom": 5.9, "centre_eV": -12.65, "lower_mark_eV": -13.0, "upper_mark_eV": -12.4}, "Fe 3d": {"electrons_per_atom": 5.8, "centre_eV": -4.69, "lower_mark_eV": -5.9, "upper_mark_eV": -1.0}, "O 2p": {"electrons_per_atom": 5.2, "centre_eV": -1.76, "lower_mark_eV": -4.3, "upper_mark_eV": -0.4}}, "shares_within_0.3_eV_of_the_valence_band_top_percent": {"O 2p": 79, "Fe 3d": 16, "the rest": 4}, "shares_within_0.3_eV_of_the_conduction_band_bottom_percent": {"Fe 3d": 81, "O 2p": 12, "the rest": 7}, "shares_of_the_highest_filled_state_percent": {"O 2p": 81, "Fe 3d": 16, "the rest": 4}, "shares_of_the_lowest_empty_state_percent": {"Fe 3d": 83, "O 2p": 10, "the rest": 7}}, "ground_state": {"method": "r²SCAN+U", "program": "our DFT code", "energy_above_hull_meV_per_atom": 0, "magnetic_order": "antiferromagnetic"}, "notes_on_the_results": {"notes": ["The highest energy at which K 3p holds most of the states is −12.28 eV, and the next band begins 6.15 eV above that.", "The remaining notes are on the crystal's structure and ground state.", "Learned potentials relaxed some other structures of this formula and put them higher, and DFT didn't calculate them, so one may still be lower."]}, "run_times": {"this_property": ["Our DFT code, r²SCAN+U single point with density of states (22 atoms, 60 k-points, 540-point k-mesh for the density of states, spin-polarised): 3.4 min on 16 vCPUs (AMD EPYC)."]}}